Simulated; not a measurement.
{"formula": "MgSe", "space_group": "R3m", "property": "Seebeck coefficient against doping and temperature", "of": {"carriers": "electrons"}, "method": {"name": "Boltzmann equation at a constant relaxation time, on r²SCAN's bands with spin–orbit coupling and without rVV10", "program": "The DFT code and BoltzTraP2 26.3.1", "known_error": "In our only tests with gaps over 1 eV in r²SCAN, on three oxides and TiCoSb, whose gaps reach 2.2 eV, it fell short of all 14 measured coefficients, typically by a third. Our checks add no k-points between the lines that a note describes, so a value can occasionally be off by several times what they show, above all where many bands cross near an edge, as in a supercell."}, "notes": ["Each mass is that of one parabolic band with as many electrons and the same conductivity or Seebeck coefficient.", "The values without an axis are for grains of all orientations side by side.", "While one sign of carrier conducts, the coefficient depends on how the relaxation time changes with energy, and not on its length. The second set of values has scattering in proportion to the density of states, which in doped crystals missed measurements by more, nearly always falling short, and sometimes had the wrong sign.", "The highest power factor is sought among the dopings of 10¹⁷ to 10²¹ per cm³ that give the coefficient the carriers' own sign, and leave the Fermi level within 0.5 eV of the gap.", "Doping only moves the Fermi level in the static crystal's bands, which is crude at 10²¹ per cm³. Phonon drag and polarons are left out, and whether the crystal can be so doped or so heated isn't calculated.", "The remaining notes are on the crystal's structure and ground state.", "The gap in r²SCAN+rVV10 is typically 20 to 30% too narrow, by our tests."], "caution": "Some of these results are doubtful; see the notes after them.", "structure": {"cell": {"a": 4.202, "c": 30.66}, "sites": [["Mg", "3a", 0, 0, 0], ["Mg", "3a", 0, 0, 0.2218], ["Mg", "3a", 0, 0, 0.4443], ["Se", "3a", 0, 0, 0.0838], ["Se", "3a", 0, 0, 0.3058], ["Se", "3a", 0, 0, 0.5281]], "relaxed_in": "r²SCAN+rVV10", "starting_structure": "a calculated one from the Alexandria database"}, "values": {"net_doping_per_cm3": [1e+18, 1e+19, 1e+20, 1e+21], "seebeck_coefficient_microvolt_per_K": {"300 K": [-299, -125, -32, null], "600 K": [-389, -200, -64, null], "900 K": [-443, -250, -93, null]}, "seebeck_coefficient_with_scattering_by_density_of_states_microvolt_per_K": {"300 K": [-254, -89, -16, null], "600 K": [-340, -155, -33, null], "900 K": [-390, -200, -52, null]}, "seebeck_coefficient_by_axis_microvolt_per_K": {"a": {"300 K": [-299, -125, -32, null], "600 K": [-389, -200, -64, null], "900 K": [-443, -250, -94, null]}, "c": {"300 K": [-299, -125, -32, null], "600 K": [-389, -200, -64, null], "900 K": [-443, -250, -93, null]}}, "conductivity_over_relaxation_time_1e18_per_ohm_m_s": {"300 K": [0.13, 1.2, 11, null], "600 K": [0.12, 1.2, 10, null], "900 K": [0.12, 1.1, 10, null]}, "conductivity_over_relaxation_time_by_axis_1e18_per_ohm_m_s": {"a": {"300 K": [0.12, 1.2, 10, null], "600 K": [0.12, 1.2, 10, null], "900 K": [0.11, 1.1, 10, null]}, "c": {"300 K": [0.13, 1.3, 11, null], "600 K": [0.12, 1.2, 11, null], "900 K": [0.12, 1.2, 10, null]}}, "fermi_level_above_the_conduction_band_bottom_eV": {"300 K": [-0.02, 0.07, 0.33, null], "600 K": [-0.1, 0.04, 0.32, null], "900 K": [-0.2, -0.01, 0.3, null]}, "conductivity_mass_in_electron_masses": {"300 K": [0.22, 0.23, 0.27, null], "600 K": [0.23, 0.24, 0.27, null], "900 K": [0.24, 0.25, 0.28, null]}, "seebeck_mass_in_electron_masses": {"300 K": [0.22, 0.22, 0.23, null], "600 K": [0.22, 0.22, 0.23, null], "900 K": [0.23, 0.23, 0.24, null]}, "highest_power_factor_over_relaxation_time_1e10_W_per_m_K2_s": {"300 K": 1.9, "600 K": 5.3, "900 K": 9.4}, "doping_at_that_power_factor_per_cm3": {"300 K": 9e+18, "600 K": 3e+19, "900 K": 5e+19}, "seebeck_coefficient_at_that_power_factor_microvolt_per_K": {"300 K": -132, "600 K": -132, "900 K": -135}, "gap_of_these_bands_eV": 3.28}, "ground_state": {"method": "r²SCAN+rVV10", "program": "dft", "energy_above_hull_meV_per_atom": 20, "magnetic_order": "none"}, "notes_on_the_results": {"notes": ["The bands have a gap of 3.28 eV, against a gap of 3.39 eV without spin–orbit coupling.", "Within 0.3 eV of their bottom, the conduction bands have minima at Γ (one valley).", "The sums count the calculated bands' states within 1.2 eV of the band edges, with BoltzTraP2's limit on the Fermi function's argument (fd._FD_XMAX) set to 60. For the second set, our script finds the mean squared velocity at each energy in bins of 0.005 meV, on up to eight randomly shifted k-meshes.", "BoltzTraP2 interpolated the bands from 474 k-points that symmetry leaves distinct, and misses further points near the edges by about 1 meV. The crystal's lattice planes lie up to 10.2 Å apart, so each k-point near a band edge was put on a line of 16 across the zone, at right angles to those planes. As a check, the sums were repeated with lines of half as many, and with a Fourier series that is smoother from one line to the next, each time with other random shifts. That changes the given tables of Seebeck coefficients and conductivities by 2% or less, with a coefficient's size taken as at least 86 μV/K and at most 500.", "A null Seebeck coefficient at one doping is where the Fermi level would lie over 0.5 eV beyond the gap, which wasn't calculated.", "The remaining notes are on the crystal's structure and ground state.", "The crystal lies 20 meV per atom above another structure of this formula, a measured one (COD 9008673) in space group Fm-3m."]}, "run_times": {"this_property": ["r²SCAN single point, 2 runs (6 atoms): 6 s (100 k-points) and 9 s (338 k-points) on 4 vCPUs (AMD EPYC).", "r²SCAN single point with band energies, 2 runs (6 atoms, 100 k-points): 5 s (bands at 3 k-points) and 9 s (bands at 59 k-points) on 4 vCPUs (AMD EPYC).", "r²SCAN+SOC single point with band energies, 2 runs (6 atoms, 100 k-points): 8 s (bands at 42 k-points) and 10 s (bands at 45 k-points) on 16 vCPUs (AMD EPYC).", "r²SCAN+SOC single point with band energies (6 atoms, 100 k-points, bands at 12 k-points): 19 s on 4 vCPUs (AMD EPYC).", "r²SCAN+SOC single point with band energies, 2 runs (6 atoms, 100 k-points): 77 s (bands at 203 k-points) and 3.3 min (bands at 202 k-points) on 4 vCPUs (Intel Xeon).", "BoltzTraP2, band interpolation and Boltzmann transport, 3 runs (6 atoms, 18 bands): from 19 s (474 irreducible k-points) to 27 s (242 irreducible k-points) on 4 vCPUs (AMD EPYC), summing to 68 s.", "BoltzTraP2, band interpolation and search for valleys (6 atoms, 18 bands, 75 irreducible k-points): 7 s on 4 vCPUs (AMD EPYC).", "Together these used 31 vCPU-minutes."]}}